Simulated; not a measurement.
{"property": "hyperfine couplings of a paramagnetic defect, as ESR and ENDOR would see them", "host": "diamond", "formula": "C", "defect": "Al on a site of C next to a vacancy of C", "symbol": "Al_C–v_C", "charge": -1, "spin_S": "1", "method": "Every coupling is calculated by DFT, and not measured, in the plane-wave PAW program VASP 6.6.1 (a patched build), with the tensors as in Szász, Hornos, Marsman and Gali (Phys. Rev. B 88, 075202). Each is under its method's name: the screened hybrid HSE06; DD-PBE0, an unscreened hybrid with a share of 1/ε∞ = 0.173 of exact exchange (with ε∞ from r²SCAN in our DFT code); the meta-GGA r²SCAN; or the GGA PBEsol. With less exact exchange a trapped carrier tends to spread further. The cell has 216 sites, on r²SCAN's lattice from our DFT code, with the Γ point alone, a cutoff of 400 eV and the PAW files Al_GW and C. The starting structure and the spin came from an earlier search over sites, shapes and spins, in r²SCAN and HSE06 in our DFT code. HSE06 relaxed it at that spin, aiming at forces under 0.05 eV/Å. Each method was then made self-consistent at that one structure and spin, from HSE06's orbitals. The contact term includes VASP's perturbative term for the core's polarisation at C, which VASP finds with a GGA's potential in every method. It leaves out the frozen core's polarisation at Al. The calculation is scalar-relativistic, with no spin–orbit coupling, and so has no g shift and no orbital term. It has no vibrations either. Nuclear spins, moments and abundances are from EasySpin's table, after Stone (IAEA INDC(NDS)-0658 and 0650).", "lab_check": "For nuclei other than transition-metal guests' own, the method passed its check against 73 measured couplings of 45 centres: HSE06's median error in a coupling's size was 7%, with 65 within 30%. DD-PBE0's was 7%, r²SCAN's 10% and PBEsol's 19%. HSE06's median error in 16 measured quadrupole couplings' sizes was 8%, and 58 of 71 centres had the point group of their source's model. Signs weren't checked, and many of the measured values were read from abstracts or from others' tables. Another 8 measured centres have no finished calculation.", "known_error": "In tests in HSE06 on a few centres, the largest coupling of the atom with the most spin changed by up to 7% in a cell twice as large (5 centres, in SiC, AlN, Si₃N₄ and HfO₂), by up to 3% with a higher cutoff and finer grids (9 centres), and by under 1% when relaxed further (10). In the first two of those tests, weaker couplings changed by up to 11% and 6%. All of those were at the Γ point. For five more centres in smaller cells of InGaZnO₄, In₂O₃ and ZnO, three of them at a mean-value point, the higher cutoff and finer grids changed none by over 4%. In narrower gaps the spin reaches further, and the errors are larger: for Se⁺ in Si, in PBEsol, 512 sites on a mesh changed the nearest Si's coupling by about 20%, and a weaker one by over a factor of two. Each PAW file was tested on a few small radicals or free ions, against all-electron X2C in PySCF in the same functional, with the coupling's operator by our own code. Each isotope below has VASP's error in a for the worst test with s-like spin, and for the worst with pure p or d spin, whose a comes from polarisation alone, where there was such a test. Those errors are percentages of the all-electron HSE06 value, and a positive one lies on the side away from zero. With p or d spin, much of r²SCAN's and PBEsol's difference from HSE06 in a is this error in the core's treatment, so b and the atoms' spins compare the functionals more fairly. The field gradients weren't tested in that way. Quadrupole couplings of B, Zn, Ga, Ge and In may be somewhat off. Searching 61 defects again, with three times the random moves, found a lower state at 7 of their 183 stable charges (4%).", "definitions": "Couplings are for H = S·A·I, with the state's whole spin S, and include the sign of the isotope's magnetic moment. The isotropic part a is the contact term. The axial part b is half of the dipolar principal value of largest size, so an axial tensor has a + 2b along its axis and a − b across it. At g = 2, 28.0 MHz splits a line by 1 mT. Vzz is the electric field gradient's principal value of largest size, and η is |Vxx − Vyy|/|Vzz|. In the methods other than HSE06, b and Vzz are from the principal values whose axes lie nearest to HSE06's. An atom's spin is the net spin, in electrons, of all the space that is nearer to it than to any other atom, so a vacancy's is shared among its neighbours. The parts by angular momentum are those within its PAW sphere, which misses much of a diffuse orbital and can take in some of a neighbour's. Places are in Å from the defect's middle. They and the axes are in the Cartesian frame of the primitive cell below. A small v is a vacancy.", "notes": ["The quadrupole coupling of Al may be somewhat too small, through its PAW file."], "structure_in_HSE06": {"in_words": "One Al lies about midway between a 4-fold site of C and a 4-fold site of C, both empty, with 6 C at 2.02 Å.", "atoms_as_element_x_y_z_spin": ["Al 0.00 0.00 0.00 0.04", "C 1.37 0.55 1.37 0.24", "C 1.37 -1.38 -0.55 0.24", "C 0.55 1.37 -1.37 0.24", "C -0.55 -1.38 1.37 0.24", "C -1.38 1.37 0.55 0.24", "C -1.38 -0.55 -1.37 0.24"]}, "spin_on_all_atoms_by_element": {"HSE06": {"Al": 0.04, "C": 1.96}, "DD-PBE0": {"Al": 0.05, "C": 1.95}, "r²SCAN": {"Al": 0.04, "C": 1.96}, "PBEsol": {"Al": 0.07, "C": 1.93}}, "isotopes": {"²⁷Al": {"I": "5/2", "γ/2π_MHz/T": 11.103, "Q_barn": 0.1466, "natural_abundance_percent": 100.0, "tests_on_radicals": {"with s-like spin": {"all_electron_a_in_HSE06_MHz": 640, "VASP's_error_percent": {"HSE06": -1, "r²SCAN": -5, "PBEsol": 0}}, "with pure p spin": {"all_electron_a_in_HSE06_MHz": -118, "VASP's_error_percent": {"HSE06": 4, "r²SCAN": 11, "PBEsol": -4}}, "VASP's_error_in_b_in_HSE06_percent": 0}}, "¹³C": {"I": "1/2", "γ/2π_MHz/T": 10.708, "natural_abundance_percent": 1.07, "tests_on_radicals": {"with s-like spin": {"all_electron_a_in_HSE06_MHz": 288, "VASP's_error_percent": {"HSE06": 1, "r²SCAN": 9, "PBEsol": 5}}, "with pure p spin": {"all_electron_a_in_HSE06_MHz": 83.2, "VASP's_error_percent": {"HSE06": 5, "r²SCAN": 40, "PBEsol": 19}}, "VASP's_error_in_b_in_HSE06_percent": 3}}}, "about_the_shells": "No symmetry was imposed on the runs. The approximate point group has those of the crystal's operations that keep the nearby atoms within 0.07 Å (0.2 Å in a flexible network, if its bonds match), and the main spins and their couplings within 15%, in HSE06 or on a mesh if one was run. Spins and tensors are averaged over it, since the supercell and its k-point often have less symmetry than the defect. Where they split like nuclei by more than that, the group found is too low. A shell is the nuclei of one element that lie about as far from the defect's middle and whose principal values match within about 5% of the largest, by symmetry or by chance. Its values are their mean, and its place, neighbours and axis are those of one of them. Only the defect's own atoms, those with the most spin and the most strongly coupled are given, and none that lies nearly as close to the defect's image in the next cell. The values are for one frozen structure, whose spin can be gathered on fewer atoms than ESR finds. A real centre that hops or tunnels between like distortions shows their average, and one on another of the host's sites may differ.", "approximate_point_group": "D3d", "shells": [{"nucleus": "²⁷Al", "count": 1, "role": "the defect's own", "place_Å": "0.00 0.00 0.00", "from_the_nearest_atom_with_the_most_spin_Å": 2.02, "neighbours": "6 C at 2.02 Å", "spin_on_each_atom": {"HSE06": 0.039, "DD-PBE0": 0.046, "r²SCAN": 0.043, "PBEsol": 0.069}, "spin_in_its_sphere_in_HSE06": {"s": -0.018, "p": -0.034, "d": 0.091}, "isotropic_a_MHz": {"HSE06": -84.1, "DD-PBE0": -72.4, "r²SCAN": -65.1, "PBEsol": -36.2}, "axial_b_MHz": {"HSE06": 1.62, "DD-PBE0": 1.46, "r²SCAN": 1.03, "PBEsol": 1.03}, "principal_values_in_HSE06_MHz": [-85.7, -85.7, -80.8], "axis_of_b_in_HSE06": "0.58 -0.58 0.58", "quadrupole_coupling_eQVzz/h_MHz": {"HSE06": 0.34, "DD-PBE0": 0.34, "r²SCAN": -0.45, "PBEsol": 0.56}}, {"nucleus": "¹³C", "count": 6, "role": "the one with the most spin in HSE06", "place_Å": "-1.38 -0.55 -1.37", "neighbours": "3 C at 1.51 to 1.52 Å and 1 Al at 2.02 Å", "spin_on_each_atom": {"HSE06": 0.238, "DD-PBE0": 0.232, "r²SCAN": 0.225, "PBEsol": 0.212}, "spin_in_its_sphere_in_HSE06": {"s": 0.018, "p": 0.149}, "isotropic_a_MHz": {"HSE06": 47.2, "DD-PBE0": 44.1, "r²SCAN": 46.3, "PBEsol": 36.5}, "core's_part_of_a_in_HSE06_MHz": -15.4, "axial_b_MHz": {"HSE06": 13.7, "DD-PBE0": 13.4, "r²SCAN": 13.2, "PBEsol": 11.9}, "principal_values_in_HSE06_MHz": [74.7, 33.6, 33.4], "axis_of_b_in_HSE06": "0.57 0.59 0.57"}, {"nucleus": "¹³C", "count": 12, "place_Å": "-3.14 -2.25 -1.34", "from_the_nearest_atom_with_the_most_spin_Å": 2.45, "neighbours": "4 C at 1.53 to 1.55 Å", "spin_on_each_atom": {"HSE06": 0.017, "DD-PBE0": 0.017, "r²SCAN": 0.018, "PBEsol": 0.017}, "spin_in_its_sphere_in_HSE06": {"s": 0.002, "p": 0.012}, "isotropic_a_MHz": {"HSE06": 4.92, "DD-PBE0": 4.79, "r²SCAN": 5.58, "PBEsol": 4.4}, "core's_part_of_a_in_HSE06_MHz": -1.21, "axial_b_MHz": {"HSE06": 1.27, "DD-PBE0": 1.27, "r²SCAN": 1.36, "PBEsol": 1.23}, "principal_values_in_HSE06_MHz": [7.45, 3.68, 3.62], "axis_of_b_in_HSE06": "0.63 0.61 0.49"}, {"nucleus": "¹³C", "count": 6, "place_Å": "3.11 -3.11 -0.45", "from_the_nearest_atom_with_the_most_spin_Å": 2.46, "neighbours": "4 C at 1.54 to 1.55 Å", "spin_on_each_atom": {"HSE06": 0.015, "DD-PBE0": 0.015, "r²SCAN": 0.016, "PBEsol": 0.014}, "spin_in_its_sphere_in_HSE06": {"s": 0.002, "p": 0.01}, "isotropic_a_MHz": {"HSE06": 5.02, "DD-PBE0": 4.89, "r²SCAN": 5.67, "PBEsol": 4.56}, "core's_part_of_a_in_HSE06_MHz": -1.04, "axial_b_MHz": {"HSE06": 1.09, "DD-PBE0": 1.09, "r²SCAN": 1.15, "PBEsol": 1.05}, "principal_values_in_HSE06_MHz": [7.2, 3.94, 3.91], "axis_of_b_in_HSE06": "0.62 -0.62 -0.48"}, {"nucleus": "¹³C", "count": 6, "place_Å": "-2.20 0.42 -2.20", "from_the_nearest_atom_with_the_most_spin_Å": 1.52, "neighbours": "4 C at 1.52 to 1.55 Å", "spin_on_each_atom": {"HSE06": -0.002, "DD-PBE0": -0.001, "r²SCAN": -0.003, "PBEsol": 0.001}, "spin_in_its_sphere_in_HSE06": {"s": -0.001, "p": -0.004}, "isotropic_a_MHz": {"HSE06": -4.53, "DD-PBE0": -4.15, "r²SCAN": -4.54, "PBEsol": -3.31}, "core's_part_of_a_in_HSE06_MHz": 0.35, "axial_b_MHz": {"HSE06": 0.42, "DD-PBE0": 0.43, "r²SCAN": 0.42, "PBEsol": 0.44}, "principal_values_in_HSE06_MHz": [-5.05, -4.86, -3.69], "axis_of_b_in_HSE06": "0.70 0.16 0.70"}, {"nucleus": "¹³C", "count": 12, "place_Å": "0.45 1.37 2.25", "from_the_nearest_atom_with_the_most_spin_Å": 1.51, "neighbours": "4 C at 1.51 to 1.55 Å", "spin_on_each_atom": {"HSE06": 0.006, "DD-PBE0": 0.007, "r²SCAN": 0.007, "PBEsol": 0.01}, "spin_in_its_sphere_in_HSE06": {"s": -0.001, "p": 0.003}, "isotropic_a_MHz": {"HSE06": -3.28, "DD-PBE0": -2.85, "r²SCAN": -2.73, "PBEsol": -1.85}, "core's_part_of_a_in_HSE06_MHz": -0.43, "axial_b_MHz": {"HSE06": 0.85, "DD-PBE0": 0.85, "r²SCAN": 0.91, "PBEsol": 0.84}, "principal_values_in_HSE06_MHz": [-4.55, -3.7, -1.59], "axis_of_b_in_HSE06": "-0.18 0.81 0.56"}], "zero_field_splitting": {"about": "It's for H = D(Sz² − S(S+1)/3) + E(Sx² − Sy²), and has only the electrons' magnetic dipole interaction, in one spin-polarised determinant. That leaves out spin–orbit coupling, which matters beside heavier atoms, or where two spins share one atom or a diatomic. It isn't corrected for spin contamination, which can change it by tens of per cent. A D or an E under about 150 MHz can be wholly the supercell's, and where E is near D/3, D's sign means little. Unless symmetry makes it zero, a small E beside a large D is rough, and is given only as a bound. It missed its check against 8 measured centres in diamond, SiC and h-BN: HSE06's median error in D's size was 42%, with 6 too large, and PBEsol's was 23%.", "D_MHz": {"HSE06": 1002, "DD-PBE0": 931, "r²SCAN": 865, "PBEsol": 776}, "size_of_E_MHz": {"HSE06": 0, "DD-PBE0": 0, "r²SCAN": 0, "PBEsol": 0}, "axis_in_HSE06": "0.58 -0.58 0.58"}, "agreement_between_methods": {"about": "Each is against HSE06. The overlap is 1 − Σ|s − s′|/Σ(|s| + |s′|) over all atoms, and is 1 where their spins are the same. The counts and the mean are over the shells above that have a principal value of 5 MHz or more in HSE06, and the mean is of the changes' sizes, in the principal value whose axis lies nearest to that of HSE06's largest.", "DD-PBE0": {"overlap_of_the_atoms'_spins": 0.98, "shells_with_the_same_sign_of_a": "5 of 5", "same_strongest_shell": true, "mean_change_in_the_largest_principal_value_percent": 6}, "r²SCAN": {"overlap_of_the_atoms'_spins": 0.96, "shells_with_the_same_sign_of_a": "5 of 5", "same_strongest_shell": false, "mean_change_in_the_largest_principal_value_percent": 10}, "PBEsol": {"overlap_of_the_atoms'_spins": 0.92, "shells_with_the_same_sign_of_a": "5 of 5", "same_strongest_shell": false, "mean_change_in_the_largest_principal_value_percent": 23}}, "host_crystal": {"space_group": "Fd-3m", "primitive_cell_Å": ["0.0000 1.7799 -1.7799", "-1.7799 -1.7799 0.0000", "0.0000 1.7799 1.7799"], "supercell_matrix": [[-3, 0, 3], [-3, 0, -3], [-3, -6, -3]], "nearest_image_Å": 10.7}, "run_times": ["a rough start in PBEsol or PBEsol+U, an HSE06 relaxation, and the couplings in HSE06 and then in the three other methods, in VASP (215 atoms): 2,227 s on 16 vCPUs (AMD EPYC)."]}